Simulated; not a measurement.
{"formula": "AcAuSbH", "space_group": "P3m1", "property": "refractive index and optical absorption", "method": {"name": "r²SCAN by independent particles, moved to HSE06's gap, without excitons, local fields, phonons or spin–orbit coupling", "program": "dft", "known_error": "In our tests on 54 crystals with direct gaps over 1.2 eV, it missed the refractive index measured below the gap by 3% on average, while Abbe numbers were about a quarter too high, and absorption near the edge was often only half the measured."}, "notes": ["If p, d or f levels of Au and Sb form a band edge, spin–orbit coupling mixes them, which can shrink the spread between polarisations.", "The remaining notes are on the crystal's structure and ground state.", "With spin–orbit coupling a gap in r²SCAN is usually too narrow, so it needn't be nearer the real one than the gap without."], "caution": "Some of these results are doubtful; see the notes after them.", "values": {"refractive_index_at_long_wavelengths": 4.0, "electronic_permittivity": 16.0, "refractive_index_at_589_nm": 4.39, "refractive_index_at_589_nm_by_polarisation": {"across c": 4.49, "along c": 4.18}, "birefringence_at_long_wavelengths": 0.266, "birefringence_at_589_nm": 0.313, "abbe_number": null, "onset_of_direct_absorption_at_1_per_μm_eV": 1.23, "onset_above_band_gap_eV": 0.85, "onset_of_direct_absorption_at_10_per_μm_eV": 1.52, "direct_absorption_at_589_nm_per_μm": 40, "efficiency_of_an_ideal_solar_cell_0.5_μm_thick_by_direct_absorption_percent": 4.6}, "structure": {"cell": {"a": 4.639, "c": 4.831}, "sites": [["Ac", "1a", 0, 0, 0], ["Au", "1b", "1/3", "2/3", 0.4103], ["Sb", "1c", "2/3", "1/3", 0.5557], ["H", "1b", "1/3", "2/3", 0.0407]], "relaxed_in": "r²SCAN", "starting_structure": "a calculated one from the Alexandria database"}, "ground_state": {"method": "r²SCAN", "program": "dft", "energy_above_hull_meV_per_atom": 0, "magnetic_order": "none"}, "notes_on_the_results": {"notes": ["Every transition is moved up by 0.38 eV, which makes the least direct gap 1.22 eV, as in HSE06. The band gap in HSE06 is 0.38 eV, and without phonons nothing is absorbed between the two.", "The transition across r²SCAN's least direct gap, at A, is allowed: its Kane energy 2|p|²/m is 8.51 eV, as a mean over polarisations (13 across c and 0.00 along c). That is summed over the 2 transitions within about 0.03 eV of the lowest.", "Some polarisation reaches 1 per μm at 1.22 eV, and at 1.49 eV all of them do, a spread of 0.27 eV. By axis, it is first reached at 1.22 eV across c and 1.49 eV along c.", "Up to 8 eV, the mean ε₂, smoothed by 0.1 eV, has a peak of 19 at 2.8 eV.", "Light of 589 nm lies above the direct gap, so the index there is the real part of a complex one, which we haven't tested and which can change fast with the wavelength. The mean index doesn't rise from 656 nm to 486, where it is 4.58 and 4.11, so it has no Abbe number.", "Sunlight (AM1.5G) offers 67.1 mA/cm² above the band gap of 0.38 eV, of which a film 500 nm thick on a mirror, with no reflection at its front, absorbs 38.3 by direct transitions. With only the radiative loss of a perfect absorber with that gap, a film's efficiency would be 4.6%. With so indirect a gap a real film also absorbs with a phonon's help, as silicon does, and could be far more efficient.", "Spin–orbit coupling, which is left out, narrows the least direct gap by 0.17 eV, and may move the onsets by as much. A solar cell's efficiency could be far from this one.", "The onsets share the error of HSE06's gap. In our tests on 27 semiconductors to which it gave under 1 eV, HSE06 missed the measured gap by 0.2 eV on average.", "The remaining notes are on the crystal's structure and ground state.", "Without spin–orbit coupling, a narrow gap in r²SCAN of a compound of Sb, Te, Hg or Tl can be too wide as well as too narrow."]}, "run_times": {"this_property": ["HSE06 single point with band energies (4 atoms, 180 k-points, bands at 5 k-points): 32 s on 16 vCPUs (Intel Xeon).", "r²SCAN single point with independent-particle optics, 2 runs (4 atoms, 486 k-points): 19 s (1 k-point for the optics, 19 empty bands) and 13 min (30 empty bands, k·p interpolation between the k-points) on 4 vCPUs (Intel Xeon).", "Together these used 62 vCPU-minutes."]}}